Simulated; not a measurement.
{"formula": "Mo2SeS3", "space_group": "P3m1", "property": "point defect", "of": {"defect": "N on Se's site"}, "method": {"name": "r²SCAN+rVV10 supercell at one k-point, searched from several starting structures in PBEsol, corrected for its size, and set against HSE06's band edges", "program": "VASP 6.6.1, with our DFT code for the band edges and the permittivity, and pydefect 0.10.1 for the correction", "known_error": "Twenty-four acceptors' levels were 0.26 eV from measured ones on average, and mostly too deep; formation energies were 0.5 eV off for Schottky and Frenkel pairs, nearly all in halides, and a like calculation of neutral oxygen vacancies was 0.8 eV off."}, "notes": ["Charges from +1 to −1 were calculated, in a supercell of 54 atoms whose images lie 9.6 Å apart. There, at one mean-value k-point, away from Γ, VASP relaxed six defect structures with PBEsol, and then, with r²SCAN+rVV10, the best at each charge that the defect held. A relaxation stops, often at its first step in the second functional, once it is predicted to gain under 4 meV more in the first or 8 meV in the second, and that gain is counted. One that runs out of steps may have up to 50 meV left. The size correction (after Kumagai and Oba) uses a static permittivity of 6.1 to 15.4 by axis.", "N₂ is taken as no richer than at 1000 K and 1 bar, and all else is at 0 K."], "caution": "Some of these results are doubtful; see the notes after them.", "structure": {"cell": {"a": 3.205, "c": 12.595}, "sites": [["Mo", "1a", 0, 0, 0], ["Mo", "1b", "1/3", "2/3", 0.4899], ["Se", "1a", 0, 0, 0.6252], ["S", "1a", 0, 0, 0.3682], ["S", "1b", "1/3", "2/3", 0.1228], ["S", "1b", "1/3", "2/3", 0.8773]], "relaxed_in": "r²SCAN+rVV10", "starting_structure": "a calculated one from the Materials Project"}, "values": {"host_band_gap_eV": 1.17, "stable_charges": [0, -1], "transition_levels": [{"charges": "0/-1", "above_valence_band_eV": 0.29, "below_conduction_band_eV": 0.88, "kind": "probably a shallow acceptor"}], "formation_energy_with_fermi_level_at_valence_band_top_eV": {"0": 1.39, "-1": 1.68}, "formation_energy_with_fermi_level_in_mid_gap_eV": 1.1, "growth_for_these_energies": {"favours_the_defect": "most", "chemical_potentials_from_elements_at_0_K_eV": {"N": -1.03, "Se": -1.02}, "in_equilibrium_with": ["the phases into which the crystal would decompose, in its place", "N₂ gas at 1000 K and 1 bar", "solid MoS₂ from the Materials Project", "solid Mo₅N₆ (structure by analogy)"]}, "unpaired_electrons": {"0": 1, "-1": 0}}, "ground_state": {"method": "r²SCAN+rVV10", "program": "our DFT code", "energy_above_hull_meV_per_atom": 7, "magnetic_order": "none"}, "notes_on_the_results": {"notes": ["Aligned by the mean electrostatic potential, HSE06's valence-band top lies 0.26 eV below r²SCAN+rVV10's, and its conduction-band bottom 0.08 eV above r²SCAN+rVV10's, whose gap is 0.83 eV with the supercell's settings. Unless it is said below, a deep level stays put while those edges move, so its depth changes by that edge's shift.", "At a charge of 0 the hole has a wide orbital made of the band's own states, so that hole's energy is counted from the valence-band top, and moves with it from r²SCAN to HSE06.", "At a charge of −1, it has 3 Mo at 2.01 Å, where Se had 3 Mo at 2.52 Å, and lies 0.7 Å off the site. At a charge of 0, with one unpaired electron and 55% of the atoms' spin on two Mo and one N, it has 3 Mo at 2.00 Å, where Se had 3 Mo at 2.52 Å, and lies 0.7 Å off the site.", "These energies put the crystal 7 meV per atom above its competing phases of other formulas, which is within the functional's error, so it is taken as level with them, which narrows the chemical potentials' range or fixes them.", "The following capture's numbers are only for information, and aren't settled, since a carrier has a wide orbital, which so small a cell confines. At a charge of 0 the defect can capture an electron from the conduction-band bottom, which frees 0.88 eV. The atoms then move, by 0.4 amu^½ Å in mass-weighted distance, and give 0.03 eV to phonons, so the emission peaks at 0.84 eV. They relax too little within the cell for the phonons' energy to be told from noise, but by a classical estimate the band is 0.10 eV wide at half its height at 300 K. As it came, that energy is 52 meV, for a Huang–Rhys factor of 0.7, which is only for information. The two states' parabolas cross 5.3 eV up, which is the classical barrier to capture without light. Any error in HSE06's gap passes into these energies.", "These further numbers aren't settled. At a charge of 0 the search for a trapped hole found one that is bound by 0.47 eV, but only 14% of it lies on its leading atom. The distortion that traps the hole costs 0.07 eV, so that its light would peak at 0.63 eV.", "The level (0/−1) is probably shallow, since nearly all of its depth is the correction for the cell's size. Only the nearest neighbours are listed, so longer bonds may be left out.", "The remaining notes are on the crystal's structure and ground state.", "An estimate puts this formula's other structure higher. It rests on a stored DFT result in our DFT code's r²SCAN, shifted by a fit to the scale of our DFT code's r²SCAN+rVV10. Only the shift depends on a structure that a learned potential relaxed.", "At its size, the gap in r²SCAN+rVV10 is typically 20 to 40% too narrow, by our tests, and can be under half the real one."]}, "run_times": {"this_property": ["Our DFT code, r²SCAN single point, 2 runs (6 atoms): 5 s (98 k-points) and 9 s (432 k-points) on 4 vCPUs (Intel Xeon).", "Our DFT code, r²SCAN single point with band energies, 3 runs (6 atoms, 225 k-points): from 6 s (bands at 4 k-points) to 17 s (bands at 179 k-points) on 4 vCPUs, summing to 31 s.", "Our DFT code, HSE06 single point with band energies (6 atoms, 225 k-points, bands at 2 k-points): 55 s on 16 vCPUs (AMD EPYC).", "Our DFT code, HSE06 single point (6 atoms, 225 k-points): 40 s on 16 vCPUs (AMD EPYC).", "Our DFT code, r²SCAN DFPT Γ-point phonons, permittivity and Born charges with their ground state (6 atoms, 225 k-points, 225-point k-mesh for the density and further k-points of its own for the field's response): 19 s on 16 vCPUs (AMD EPYC).", "pydefect, finite-size charge corrections, 11 runs: 2 to 3 s each on 4 vCPUs (AMD EPYC), summing to 23 s.", "Its runs, timed or not, include those on the perfect crystal, and any on an element, but not those behind its hull of competing phases."]}}